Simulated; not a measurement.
{"formula": "MgZrNi", "space_group": "Cmcm", "property": "optical response and colour of a metal", "method": {"name": "r²SCAN", "program": "dft", "known_error": "In our tests on 21 metals, its reflectance near 633 nm missed the measured one by 4 percentage points in the median, but by 19 to 28 in copper, TiN and AuAl₂, and in an earlier test by 38 in VN."}, "notes": ["The spectrum is that of independent particles, without local fields or spin–orbit coupling. The free electrons' damping isn't calculated, but taken as 0.1 eV. The transitions between bands are smeared by 0.1 eV, and their lifetimes, which would smooth peaks and dips, are left out.", "A reflectance is a flat surface's at normal incidence, and the colour is that of its mirror reflection in daylight. They and ε are means over polarisations. The film is free-standing and has that mean ε, and the sunlight is AM1.5G. The sphere is far smaller than the wavelength, and a value for a range is a mean over photon energy. The dip is the lowest clear local minimum from 390 to 750 nm, and its place is only rough.", "The lowest plasmon is taken as the first energy at which ε₁ rises through zero with an ε₂ under 2, or under 5 if that zero is sharp. The strongest peak of energy loss can lie far higher. Over 8 eV ε₁ often grazes zero, so the plasmon can be many eV wide, and another zero could have counted. Its energy hasn't been tested against measurement."], "structure": {"cell": {"a": 3.276, "b": 16.929, "c": 4.007}, "sites": [["Mg", "4c", 0, 0.2019, 0.25], ["Zr", "4c", 0, 0.4186, 0.25], ["Ni", "4c", 0, 0.0455, 0.25]], "relaxed_in": "r²SCAN", "starting_structure": "a calculated one from the Alexandria database"}, "values": {"unscreened_plasma_energy_of_free_electrons_eV": 3.83, "least_unscreened_plasma_energy_over_polarisations_eV": 2.81, "polarisation_of_plasmon_and_onset": "along a", "lowest_plasmon_eV": 14.0, "interband_onset_eV": null, "reflectance_percent": {"450 nm": 50, "550 nm": 54, "633 nm": 62, "650 nm": 62}, "permittivity_at_633_nm": {"ε1": -7.5, "ε2": 21}, "dip_in_reflectance": {"wavelength_nm": 400, "reflectance_percent": 48}, "interband_ε2": {"0.5 eV": 57, "0.75 eV": 47, "1 eV": 34, "1.25 eV": 31, "1.5 eV": 31, "2 eV": 19, "3 eV": 13, "5 eV": 6.7}, "plasmonic_quality_−ε1/ε2_at_633_nm": 0.36, "colour_CIELAB": {"L*": 79, "a*": 3, "b*": 5, "C*": 6}, "sunlight_absorbed_by_an_opaque_piece_percent": 40, "daylight_through_a_10_nm_film_percent": 26, "width_of_hyperbolic_range_eV": 0.0, "absorption_of_a_small_sphere_in_water_um2_per_um3": {"400 to 700 nm": 17, "700 to 1350 nm": 4.6}, "mean_interband_ε2_from_800_to_2500_nm": 38}, "ground_state": {"method": "r²SCAN", "program": "dft", "energy_above_hull_meV_per_atom": 9, "magnetic_order": "none"}, "notes_on_the_results": {"notes": ["The free electrons' plasma energy is 3.83 eV (4.4 along a, 2.8 along b and 4.0 along c). The plasmon is given for light polarised along a, where the crystal conducts best. That polarisation's ε₁ first rises through zero at 1.20 eV, but with an ε₂ of 34 that is too damped to count as a plasmon. The lowest zero that is sharp, or has little loss, is the plasmon at 14.00 eV.", "For light polarised along a, the ε₂ of the transitions between bands is already over 1 at 0.3 eV, the lowest energy that is looked at, so no onset is given. A clear window, in which it stays under 1 just above the plasmon, is looked for only where the plasmon lies under 5 eV.", "At 633 nm, depending on the polarisation, it reflects 64% along a, 58% along b and 63% along c, a contrast of 6 points.", "The absorption of a small sphere of it in water has no strong, clear peak between 0.5 and 5 eV, but rises to 79 μm² per μm³ by 5 eV. The sphere's plasmon needs ε₁ near −3.5 and a small ε₂.", "From 2.67 eV to 3.70 eV, ε₁ is negative for one polarisation and positive for another, and that is the widest of several such stretches. But to count as hyperbolic it has to be larger in size than ε₂ in both, and no such range is 0.05 eV wide. Within that stretch it comes nearest at 3.30 eV, where ε is −3.1 + 12i along a, 4.8 + 12i along b and −5.5 + 14i along c.", "The remaining notes are on the crystal's structure and ground state.", "The crystal's relaxation began in space group P2_1/m with 6 atoms in the primitive cell, and ended within 0.03 Å of the higher symmetry of space group Cmcm."]}, "run_times": {"this_property": ["r²SCAN single point with independent-particle optics (6 atoms, 528 k-points, 264-point k-mesh for the optics, 95 bands, k·p interpolation between the k-points): 91 s on 4 vCPUs (AMD EPYC)."]}}